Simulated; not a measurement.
{"material": "amorphous Al₂Ti₂O₇ on Ge", "family": "amorphous insulators on silicon, germanium and other cubic channels", "design": {"channel": "Ge", "host": "Ti", "guest": "Al", "share": 0.5, "nitrogen": 0}, "what": "one periodic stack of amorphous Al₂Ti₂O₇ and Ge(001), with two interfaces", "formula": "Al24Ti24Ge88O100", "method": "A stack is periodic, with two abrupt interfaces on Ge(001), and has no native oxide, interlayer, hydrogen or fixed charge. The insulator has just enough extra anions to take the electrons of the faces' cut bonds. The insulator was melted and quenched between the faces by the learned potential PET-MAD, with every mass set to 25 u, under restraints that keep the channel whole, its back bonds free of anions, the anions apart and the film unpolarised. Then r²SCAN relaxed it for up to about eight steps at one k-point, with the channel's inner planes held, and lined up the two sides by the potentials at their atoms. The insulator's edges are medians over 6 cells of the glass alone, which PET-MAD quenched and r²SCAN relaxed. They are from PBE0 with 1/ε∞ of exact exchange, in one snapshot of PET-MAD's zero-point and 300 K vibrations. The channel's edges are HSE06's at r²SCAN's lattice, with the valence edge raised as spin–orbit coupling raises r²SCAN's. The code is our DFT code, but for the channel's lattice and spin–orbit shift and the glass's ε∞, which are VASP's.", "check_against_measurements": {"summary": "This method failed its check, against internal photoemission from one group on 12 channels and photoemission from seven groups on silicon. Between channels, a change in the insulator's conduction edge over the channel's valence edge was 0.68 eV off (root mean square), where 0.5 was allowed and predicting no change gives 0.70. A change of insulator was 0.69 eV off for electrons, against 0.64, and 0.87 for holes, against 0.92. Without silica, both were about twice as far off as predicting no change. Against internal photoemission, the conduction edges of insulators other than silica lay 0.5 eV too low on silicon, on average, and 0.5 eV too high on germanium. Barriers for holes were 0.7 eV too high on average, and Al₂O₃'s and HfO₂'s on silicon 0.9 to 2.3 eV too high. Nine of the alloy channels weren't compared, SiGe among them. The channel's gap, which the barrier for electrons subtracts, is unchecked, as are the density, the permittivity and the bonds.", "properties": {}}, "caveats": ["The potential feels no long-range field, and it sets where the ions near the interface end up, and so the interface's dipole. Melting eight pairs again in r²SCAN moved their mean barriers by up to 0.7 eV, and the standard errors leave that out.", "A stack has a gap if r²SCAN gives it over 0.3 eV at its one k-point. The others are averaged in, and the mean is unsound if they are the majority.", "By our own rule, a cell is partly crystallised if its cations' strongest Bragg peak is over half a perfect crystal's. Glassy ones have 0.15 to 0.4 of it, and some lie between.", "The hybrid's gaps of these glasses can miss those of real films by about 2 eV either way. Silica's is 9.9 eV against a measured 8.9 (Afanas'ev and Stesmans, 2000)."], "against_photoemission": "This very pair wasn't compared. In the check's Al₂O₃ on Ge, the insulator's conduction edge over the channel's valence edge is 0.58 eV above one group's measured value, and the barrier for holes is 0.48 eV above what follows from that group's gap of the insulator. This design may miss by another amount.", "this_stack": {"electron_barrier_ev": 1.399, "hole_barrier_ev": 3.546, "r2scan_gap_at_one_k_point_ev": 0.749}, "mean_of_all_stacks": {"electron_barrier_ev": 1.716, "hole_barrier_ev": 3.236, "percent_with_a_gap": 100.0}, "partly_crystallised": false, "strongest_bragg_peak_of_the_cations": 0.245, "mean_atom_of_the_channel_faces": {"bonds_to_insulator_anions": 2.125, "bonds_to_insulator_cations": 0.188, "bonds_along_the_face": 0.0, "share_with_under_four_bonds": 0.0}, "largest_force_left_ev_angstrom": 0.089, "quench_ps": 14.1, "structure_from_learned_potential": {"lattice_angstrom": [[11.361, 0.0, 0.0], [0.0, 11.361, 0.0], [0.0, 0.0, 31.273]], "sites_fractional": [["Ge", 0.018, 0.9901, 0.4449], ["Ge", 0.1842, 0.218, 0.4738], ["Ge", 0.0223, 0.5347, 0.4649], ["Ge", 0.2323, 0.7505, 0.456], ["Ge", 0.5232, 0.041, 0.4535], ["Ge", 0.7478, 0.2268, 0.4474], ["Ge", 0.5368, 0.509, 0.4557], ["Ge", 0.7288, 0.7435, 0.45], ["Ge", 0.1219, 0.3752, 0.4184], ["Ge", 0.3645, 0.1484, 0.4142], ["Ge", 0.1345, 0.8649, 0.4004], ["Ge", 0.3765, 0.6222, 0.4164], ["Ge", 0.6328, 0.3712, 0.4063], ["Ge", 0.88, 0.1139, 0.4043], ["Ge", 0.6153, 0.8839, 0.4082], ["Ge", 0.8815, 0.6283, 0.4119], ["Ge", 0.0035, 0.254, 0.3654], ["Ge", 0.2606, 0.0074, 0.3641], ["Ge", 0.9975, 0.7459, 0.3618], ["Ge", 0.2508, 0.4967, 0.3688], ["Ge", 0.4978, 0.2499, 0.3638], ["Ge", 0.7477, 0.9952, 0.3619], ["Ge", 0.4945, 0.7479, 0.3657], ["Ge", 0.7568, 0.5033, 0.3645], ["Ge", 0.125, 0.125, 0.3179], ["Ge", 0.375, 0.375, 0.3179], ["Ge", 0.125, 0.625, 0.3179], ["Ge", 0.375, 0.875, 0.3179], ["Ge", 0.625, 0.125, 0.3179], ["Ge", 0.875, 0.375, 0.3179], ["Ge", 0.625, 0.625, 0.3179], ["Ge", 0.875, 0.875, 0.3179], ["Ge", 0.0, 0.0, 0.2725], ["Ge", 0.25, 0.25, 0.2725], ["Ge", 0.0, 0.5, 0.2725], ["Ge", 0.25, 0.75, 0.2725], ["Ge", 0.5, 0.0, 0.2725], ["Ge", 0.75, 0.25, 0.2725], ["Ge", 0.5, 0.5, 0.2725], ["Ge", 0.75, 0.75, 0.2725], ["Ge", 0.125, 0.375, 0.227], ["Ge", 0.375, 0.125, 0.227], ["Ge", 0.125, 0.875, 0.227], ["Ge", 0.375, 0.625, 0.227], ["Ge", 0.625, 0.375, 0.227], ["Ge", 0.875, 0.125, 0.227], ["Ge", 0.625, 0.875, 0.227], ["Ge", 0.875, 0.625, 0.227], ["Ge", 0.0, 0.25, 0.1816], ["Ge", 0.25, 0.0, 0.1816], ["Ge", 0.0, 0.75, 0.1816], ["Ge", 0.25, 0.5, 0.1816], ["Ge", 0.5, 0.25, 0.1816], ["Ge", 0.75, 0.0, 0.1816], ["Ge", 0.5, 0.75, 0.1816], ["Ge", 0.75, 0.5, 0.1816], ["Ge", 0.125, 0.125, 0.1362], ["Ge", 0.375, 0.375, 0.1362], ["Ge", 0.125, 0.625, 0.1362], ["Ge", 0.375, 0.875, 0.1362], ["Ge", 0.625, 0.125, 0.1362], ["Ge", 0.875, 0.375, 0.1362], ["Ge", 0.625, 0.625, 0.1362], ["Ge", 0.875, 0.875, 0.1362], ["Ge", 0.0014, 0.9969, 0.0891], ["Ge", 0.2503, 0.2527, 0.0916], ["Ge", 0.9951, 0.5031, 0.0909], ["Ge", 0.2487, 0.7589, 0.0886], ["Ge", 0.4981, 0.9984, 0.0883], ["Ge", 0.7543, 0.2498, 0.0899], ["Ge", 0.5026, 0.4997, 0.0909], ["Ge", 0.7484, 0.7526, 0.0881], ["Ge", 0.1256, 0.3806, 0.0493], ["Ge", 0.3747, 0.1344, 0.0451], ["Ge", 0.1252, 0.8823, 0.0383], ["Ge", 0.3815, 0.6315, 0.0485], ["Ge", 0.6362, 0.3837, 0.0455], ["Ge", 0.8768, 0.1212, 0.0449], ["Ge", 0.6215, 0.8748, 0.0406], ["Ge", 0.8803, 0.6302, 0.0428], ["Ge", 0.0097, 0.2501, 0.0048], ["Ge", 0.2335, 0.0406, 0.9955], ["Ge", 0.0273, 0.7236, 0.9947], ["Ge", 0.2465, 0.515, 0.0078], ["Ge", 0.5273, 0.2414, 0.0037], ["Ge", 0.7561, 0.9962, 0.9976], ["Ge", 0.51, 0.7271, 0.9956], ["Ge", 0.7413, 0.5217, 0.9958], ["O", 0.6014, 0.8475, 0.6876], ["O", 0.8687, 0.3978, 0.8691], ["O", 0.6772, 0.568, 0.6694], ["O", 0.3049, 0.9995, 0.9498], ["O", 0.9122, 0.2783, 0.6579], ["O", 0.4305, 0.7605, 0.9492], ["O", 0.5202, 0.5173, 0.9092], ["O", 0.7798, 0.501, 0.941], ["O", 0.3809, 0.5464, 0.8006], ["O", 0.3811, 0.004, 0.5767], ["O", 0.5035, 0.0668, 0.9039], ["Ti", 0.9992, 0.4035, 0.6434], ["Ti", 0.7399, 0.7857, 0.5573], ["O", 0.5196, 0.0707, 0.6461], ["O", 0.9732, 0.9154, 0.4919], ["Ti", 0.6592, 0.33, 0.7682], ["O", 0.128, 0.0702, 0.8954], ["Al", 0.7998, 0.0843, 0.7595], ["O", 0.7366, 0.0026, 0.9389], ["Ti", 0.858, 0.8663, 0.6451], ["O", 0.9151, 0.1416, 0.8495], ["O", 0.8645, 0.8809, 0.9854], ["O", 0.6574, 0.2914, 0.6476], ["Ti", 0.3353, 0.7771, 0.9008], ["O", 0.2919, 0.4179, 0.7343], ["Ti", 0.3994, 0.3881, 0.9233], ["O", 0.453, 0.3583, 0.8587], ["Al", 0.0141, 0.0248, 0.863], ["Ti", 0.6031, 0.0102, 0.6909], ["O", 0.9283, 0.9051, 0.8819], ["O", 0.7285, 0.123, 0.7096], ["O", 0.0781, 0.2733, 0.5142], ["Al", 0.8996, 0.4562, 0.7412], ["Al", 0.7786, 0.2537, 0.6827], ["O", 0.6332, 0.1274, 0.9908], ["O", 0.6333, 0.6281, 0.4659], ["O", 0.6397, 0.0965, 0.5741], ["O", 0.9273, 0.3246, 0.9665], ["O", 0.1423, 0.5773, 0.8411], ["O", 0.0125, 0.8849, 0.6382], ["Ti", 0.6109, 0.6939, 0.7065], ["Al", 0.3522, 0.2612, 0.8317], ["O", 0.2847, 0.4045, 0.5686], ["O", 0.4481, 0.2421, 0.5965], ["O", 0.284, 0.4678, 0.9002], ["O", 0.3354, 0.2041, 0.684], ["O", 0.0812, 0.9564, 0.723], ["Ti", 0.0909, 0.0781, 0.7614], ["O", 0.9672, 0.7325, 0.9413], ["O", 0.8806, 0.1619, 0.5637], ["O", 0.6044, 0.8554, 0.5668], ["Ti", 0.0008, 0.8799, 0.5465], ["O", 0.7702, 0.3758, 0.5577], ["O", 0.1421, 0.0687, 0.4656], ["O", 0.1484, 0.6219, 0.985], ["Ti", 0.0388, 0.6658, 0.8917], ["Al", 0.5784, 0.1887, 0.6152], ["O", 0.1769, 0.2168, 0.7508], ["O", 0.4769, 0.6154, 0.7198], ["Ti", 0.6555, 0.4778, 0.5518], ["Al", 0.1557, 0.2026, 0.9189], ["O", 0.1048, 0.0004, 0.8152], ["O", 0.9153, 0.539, 0.6123], ["Al", 0.1741, 0.3644, 0.77], ["O", 0.0779, 0.3204, 0.8977], ["Ti", 0.2777, 0.9948, 0.5282], ["Ti", 0.3616, 0.1412, 0.7417], ["O", 0.6721, 0.5627, 0.8564], ["O", 0.5587, 0.3863, 0.7182], ["Ti", 0.8383, 0.7754, 0.7528], ["Ti", 0.5013, 0.5132, 0.8485], ["Al", 0.9106, 0.586, 0.5587], ["O", 0.348, 0.4252, 0.9789], ["O", 0.2707, 0.1698, 0.5202], ["O", 0.1431, 0.9556, 0.5554], ["O", 0.5643, 0.4485, 0.7931], ["O", 0.4177, 0.249, 0.7789], ["Al", 0.5758, 0.4338, 0.662], ["Al", 0.0261, 0.6009, 0.7961], ["Ti", 0.8055, 0.2501, 0.8449], ["Al", 0.3459, 0.066, 0.8984], ["O", 0.2206, 0.3517, 0.8246], ["O", 0.7029, 0.2174, 0.8859], ["Al", 0.2883, 0.3568, 0.6817], ["Ti", 0.9125, 0.2982, 0.5382], ["O", 0.8662, 0.575, 0.7767], ["Ti", 0.4434, 0.4823, 0.7508], ["Al", 0.4143, 0.3913, 0.5979], ["O", 0.5267, 0.2767, 0.9481], ["Al", 0.945, 0.4013, 0.9184], ["O", 0.9724, 0.7269, 0.5519], ["O", 0.7573, 0.8059, 0.5005], ["O", 0.6211, 0.6212, 0.977], ["O", 0.6864, 0.7086, 0.7555], ["Ti", 0.1776, 0.2891, 0.5657], ["O", 0.3852, 0.673, 0.8604], ["Al", 0.1587, 0.4374, 0.8708], ["O", 0.1477, 0.3891, 0.662], ["Ti", 0.6226, 0.1339, 0.9266], ["O", 0.2766, 0.8565, 0.4947], ["Ti", 0.3334, 0.1014, 0.631], ["O", 0.0312, 0.3517, 0.5851], ["O", 0.7502, 0.6129, 0.551], ["O", 0.646, 0.1278, 0.4717], ["O", 0.9306, 0.6298, 0.8473], ["Al", 0.6663, 0.5951, 0.9148], ["O", 0.471, 0.997, 0.5043], ["O", 0.5007, 0.0538, 0.7297], ["O", 0.1799, 0.7443, 0.8997], ["O", 0.2823, 0.0202, 0.7649], ["O", 0.9445, 0.1335, 0.7592], ["O", 0.0444, 0.5222, 0.9131], ["O", 0.7749, 0.0064, 0.6407], ["O", 0.3255, 0.1117, 0.8421], ["O", 0.8009, 0.9275, 0.7587], ["Ti", 0.8349, 0.8536, 0.9256], ["Al", 0.1366, 0.903, 0.6729], ["Ti", 0.1521, 0.7887, 0.7526], ["O", 0.7951, 0.738, 0.6175], ["O", 0.7709, 0.3877, 0.8041], ["O", 0.7133, 0.182, 0.7927], ["O", 0.333, 0.9173, 0.8716], ["O", 0.9927, 0.7581, 0.773], ["O", 0.1896, 0.7754, 0.6978], ["O", 0.7858, 0.3516, 0.727], ["O", 0.9583, 0.4974, 0.5155], ["O", 0.8478, 0.7518, 0.6929], ["Al", 0.8123, 0.5217, 0.8337], ["O", 0.1287, 0.647, 0.4784], ["Al", 0.8328, 0.6095, 0.6557], ["O", 0.2543, 0.9865, 0.6539], ["O", 0.5489, 0.4497, 0.5088], ["Al", 0.2678, 0.969, 0.8207], ["O", 0.1704, 0.634, 0.7682], ["O", 0.5572, 0.4645, 0.5992], ["Al", 0.2729, 0.6549, 0.8164], ["O", 0.922, 0.5111, 0.6887], ["O", 0.0366, 0.4387, 0.7697], ["O", 0.129, 0.1668, 0.9761], ["O", 0.8491, 0.2842, 0.4843], ["Al", 0.529, 0.9885, 0.5566], ["O", 0.2582, 0.8122, 0.8005], ["O", 0.8488, 0.9197, 0.5709], ["O", 0.2142, 0.1815, 0.6061], ["O", 0.4091, 0.4239, 0.6538], ["O", 0.3094, 0.2288, 0.9132], ["Al", 0.7884, 0.0583, 0.5863], ["O", 0.7295, 0.7418, 0.9134]]}, "structure_after_r2scan": {"lattice_angstrom": [[11.361, 0.0, 0.0], [0.0, 11.361, 0.0], [0.0, 0.0, 31.273]], "sites_fractional": [["Ge", 0.0159, 0.9911, 0.4448], ["Ge", 0.1802, 0.2183, 0.4729], ["Ge", 0.0181, 0.5363, 0.4644], ["Ge", 0.2282, 0.7487, 0.4554], ["Ge", 0.5172, 0.0421, 0.4525], ["Ge", 0.7402, 0.2256, 0.4463], ["Ge", 0.5346, 0.5105, 0.4546], ["Ge", 0.7249, 0.7444, 0.449], ["Ge", 0.1159, 0.3757, 0.4191], ["Ge", 0.3605, 0.1504, 0.4142], ["Ge", 0.1319, 0.8663, 0.4005], ["Ge", 0.3743, 0.6226, 0.4165], ["Ge", 0.629, 0.3721, 0.4058], ["Ge", 0.8773, 0.1149, 0.4047], ["Ge", 0.6126, 0.8853, 0.4083], ["Ge", 0.8792, 0.6309, 0.4123], ["Ge", 0.0016, 0.2527, 0.3648], ["Ge", 0.2605, 0.0079, 0.3637], ["Ge", 0.9967, 0.7456, 0.3612], ["Ge", 0.2489, 0.4958, 0.3685], ["Ge", 0.4957, 0.2483, 0.3632], ["Ge", 0.7469, 0.9943, 0.3616], ["Ge", 0.4943, 0.7474, 0.3651], ["Ge", 0.756, 0.5032, 0.364], ["Ge", 0.125, 0.125, 0.3179], ["Ge", 0.375, 0.375, 0.3179], ["Ge", 0.125, 0.625, 0.3179], ["Ge", 0.375, 0.875, 0.3179], ["Ge", 0.625, 0.125, 0.3179], ["Ge", 0.875, 0.375, 0.3179], ["Ge", 0.625, 0.625, 0.3179], ["Ge", 0.875, 0.875, 0.3179], ["Ge", 0.0, 0.0, 0.2725], ["Ge", 0.25, 0.25, 0.2725], ["Ge", 0.0, 0.5, 0.2725], ["Ge", 0.25, 0.75, 0.2725], ["Ge", 0.5, 0.0, 0.2725], ["Ge", 0.75, 0.25, 0.2725], ["Ge", 0.5, 0.5, 0.2725], ["Ge", 0.75, 0.75, 0.2725], ["Ge", 0.125, 0.375, 0.227], ["Ge", 0.375, 0.125, 0.227], ["Ge", 0.125, 0.875, 0.227], ["Ge", 0.375, 0.625, 0.227], ["Ge", 0.625, 0.375, 0.227], ["Ge", 0.875, 0.125, 0.227], ["Ge", 0.625, 0.875, 0.227], ["Ge", 0.875, 0.625, 0.227], ["Ge", 0.0, 0.25, 0.1816], ["Ge", 0.25, 0.0, 0.1816], ["Ge", 0.0, 0.75, 0.1816], ["Ge", 0.25, 0.5, 0.1816], ["Ge", 0.5, 0.25, 0.1816], ["Ge", 0.75, 0.0, 0.1816], ["Ge", 0.5, 0.75, 0.1816], ["Ge", 0.75, 0.5, 0.1816], ["Ge", 0.125, 0.125, 0.1362], ["Ge", 0.375, 0.375, 0.1362], ["Ge", 0.125, 0.625, 0.1362], ["Ge", 0.375, 0.875, 0.1362], ["Ge", 0.625, 0.125, 0.1362], ["Ge", 0.875, 0.375, 0.1362], ["Ge", 0.625, 0.625, 0.1362], ["Ge", 0.875, 0.875, 0.1362], ["Ge", 0.9988, 0.9972, 0.0891], ["Ge", 0.2486, 0.2534, 0.0922], ["Ge", 0.9929, 0.5042, 0.0916], ["Ge", 0.2473, 0.7597, 0.0888], ["Ge", 0.4945, 0.9998, 0.0885], ["Ge", 0.7515, 0.2509, 0.0901], ["Ge", 0.5017, 0.5005, 0.0913], ["Ge", 0.7456, 0.7536, 0.0883], ["Ge", 0.1199, 0.3783, 0.05], ["Ge", 0.3682, 0.1336, 0.0446], ["Ge", 0.1206, 0.8808, 0.0379], ["Ge", 0.3763, 0.6281, 0.0485], ["Ge", 0.6306, 0.3817, 0.0448], ["Ge", 0.8687, 0.1182, 0.0447], ["Ge", 0.6146, 0.8724, 0.0405], ["Ge", 0.8757, 0.6294, 0.0428], ["Ge", 0.0011, 0.2487, 0.0065], ["Ge", 0.2249, 0.0401, 0.9961], ["Ge", 0.024, 0.7197, 0.9955], ["Ge", 0.2402, 0.5111, 0.0088], ["Ge", 0.5201, 0.2395, 0.004], ["Ge", 0.7464, 0.9932, 0.9978], ["Ge", 0.504, 0.7226, 0.9955], ["Ge", 0.737, 0.5196, 0.9964], ["O", 0.5873, 0.8447, 0.6885], ["O", 0.8567, 0.3951, 0.8698], ["O", 0.6647, 0.565, 0.6694], ["O", 0.2941, 0.9975, 0.95], ["O", 0.8997, 0.2756, 0.6573], ["O", 0.4263, 0.7569, 0.9484], ["O", 0.5099, 0.5118, 0.9092], ["O", 0.7753, 0.4969, 0.9411], ["O", 0.3692, 0.5395, 0.8017], ["O", 0.3694, 0.0049, 0.5756], ["O", 0.4917, 0.0631, 0.9033], ["Ti", 0.9864, 0.4009, 0.6421], ["Ti", 0.7303, 0.7848, 0.5568], ["O", 0.5065, 0.067, 0.6469], ["O", 0.9622, 0.9152, 0.4906], ["Ti", 0.6506, 0.3265, 0.7682], ["O", 0.1096, 0.0678, 0.8975], ["Al", 0.7844, 0.078, 0.76], ["O", 0.7256, 0.9984, 0.9388], ["Ti", 0.8497, 0.8662, 0.6443], ["O", 0.9015, 0.1369, 0.8499], ["O", 0.8552, 0.8782, 0.9854], ["O", 0.6457, 0.2868, 0.6482], ["Ti", 0.3261, 0.7738, 0.9011], ["O", 0.2782, 0.4141, 0.7346], ["Ti", 0.3842, 0.3805, 0.9234], ["O", 0.438, 0.3529, 0.8592], ["Al", 0.0005, 0.0207, 0.8636], ["Ti", 0.5864, 0.0071, 0.6923], ["O", 0.9193, 0.8973, 0.8821], ["O", 0.7143, 0.1184, 0.71], ["O", 0.0698, 0.273, 0.5132], ["Al", 0.8883, 0.4545, 0.7402], ["Al", 0.7673, 0.2482, 0.6827], ["O", 0.6237, 0.124, 0.9903], ["O", 0.6304, 0.6291, 0.4653], ["O", 0.6282, 0.0943, 0.5748], ["O", 0.9175, 0.3261, 0.9691], ["O", 0.1305, 0.576, 0.8414], ["O", 0.0043, 0.8821, 0.6386], ["Ti", 0.5955, 0.6896, 0.7061], ["Al", 0.335, 0.2582, 0.8321], ["O", 0.2745, 0.4041, 0.569], ["O", 0.4344, 0.2388, 0.5988], ["O", 0.2706, 0.4648, 0.9009], ["O", 0.3204, 0.2025, 0.684], ["O", 0.0692, 0.9522, 0.7233], ["Ti", 0.0764, 0.0734, 0.762], ["O", 0.9611, 0.7309, 0.9423], ["O", 0.8713, 0.1599, 0.5624], ["O", 0.5949, 0.8558, 0.5664], ["Ti", 0.9912, 0.8786, 0.5448], ["O", 0.7655, 0.3779, 0.558], ["O", 0.1394, 0.0656, 0.4688], ["O", 0.1439, 0.6185, 0.9852], ["Ti", 0.027, 0.6666, 0.8915], ["Al", 0.5661, 0.1843, 0.6159], ["O", 0.1614, 0.2123, 0.7515], ["O", 0.4634, 0.6103, 0.7213], ["Ti", 0.6475, 0.4755, 0.5518], ["Al", 0.1405, 0.2005, 0.9199], ["O", 0.0912, 0.9962, 0.8161], ["O", 0.9045, 0.538, 0.6116], ["Al", 0.1607, 0.3604, 0.7704], ["O", 0.0635, 0.3203, 0.9001], ["Ti", 0.265, 0.9961, 0.5259], ["Ti", 0.3441, 0.1387, 0.7413], ["O", 0.6614, 0.5588, 0.8568], ["O", 0.5482, 0.3827, 0.7186], ["Ti", 0.8262, 0.7694, 0.7519], ["Ti", 0.4898, 0.5074, 0.8493], ["Al", 0.9004, 0.584, 0.5576], ["O", 0.3392, 0.4195, 0.979], ["O", 0.2645, 0.1752, 0.5203], ["O", 0.1321, 0.9558, 0.5545], ["O", 0.5522, 0.4401, 0.7937], ["O", 0.3968, 0.2464, 0.779], ["Al", 0.5652, 0.4297, 0.6618], ["Al", 0.0143, 0.5986, 0.7957], ["Ti", 0.7944, 0.248, 0.8456], ["Al", 0.3341, 0.0625, 0.8988], ["O", 0.2035, 0.3485, 0.8254], ["O", 0.6908, 0.2159, 0.8863], ["Al", 0.2751, 0.3553, 0.6815], ["Ti", 0.9053, 0.2961, 0.5366], ["O", 0.854, 0.5734, 0.7756], ["Ti", 0.4315, 0.4752, 0.7513], ["Al", 0.4037, 0.3891, 0.5983], ["O", 0.5142, 0.2712, 0.9481], ["Al", 0.9269, 0.4042, 0.9206], ["O", 0.9614, 0.726, 0.5516], ["O", 0.7503, 0.805, 0.5005], ["O", 0.6149, 0.6156, 0.9766], ["O", 0.6748, 0.7017, 0.754], ["Ti", 0.1678, 0.2885, 0.5647], ["O", 0.3749, 0.6705, 0.8605], ["Al", 0.1425, 0.4365, 0.8723], ["O", 0.1342, 0.3868, 0.6619], ["Ti", 0.6109, 0.1292, 0.9265], ["O", 0.2692, 0.8557, 0.4949], ["Ti", 0.3207, 0.0995, 0.6294], ["O", 0.0213, 0.3503, 0.5844], ["O", 0.7401, 0.6119, 0.551], ["O", 0.6387, 0.1289, 0.4718], ["O", 0.9191, 0.6256, 0.8467], ["Al", 0.6566, 0.5901, 0.9153], ["O", 0.4623, 0.9978, 0.5033], ["O", 0.4848, 0.0514, 0.731], ["O", 0.1708, 0.7406, 0.9002], ["O", 0.2677, 0.0162, 0.7653], ["O", 0.9294, 0.1264, 0.7598], ["O", 0.0297, 0.5229, 0.9132], ["O", 0.7696, 0.007, 0.6401], ["O", 0.3095, 0.1087, 0.8429], ["O", 0.786, 0.9213, 0.759], ["Ti", 0.8254, 0.8495, 0.9265], ["Al", 0.127, 0.9011, 0.6733], ["Ti", 0.1413, 0.7846, 0.7527], ["O", 0.7843, 0.7369, 0.6176], ["O", 0.7623, 0.3847, 0.8042], ["O", 0.7009, 0.1789, 0.793], ["O", 0.3198, 0.914, 0.8717], ["O", 0.982, 0.7548, 0.7727], ["O", 0.1814, 0.7737, 0.698], ["O", 0.7766, 0.347, 0.7269], ["O", 0.9519, 0.4971, 0.5147], ["O", 0.8392, 0.75, 0.6924], ["Al", 0.8014, 0.5188, 0.8337], ["O", 0.1259, 0.6459, 0.4786], ["Al", 0.8214, 0.6083, 0.6548], ["O", 0.2438, 0.9848, 0.6541], ["O", 0.5453, 0.4497, 0.5077], ["Al", 0.2547, 0.9657, 0.821], ["O", 0.16, 0.6303, 0.7682], ["O", 0.5476, 0.4585, 0.5992], ["Al", 0.2619, 0.6505, 0.8168], ["O", 0.9096, 0.509, 0.6879], ["O", 0.0243, 0.4368, 0.7693], ["O", 0.1201, 0.1657, 0.9774], ["O", 0.8387, 0.2845, 0.4841], ["Al", 0.5174, 0.9875, 0.5556], ["O", 0.2453, 0.8079, 0.8012], ["O", 0.8402, 0.9185, 0.5708], ["O", 0.2007, 0.1792, 0.6051], ["O", 0.3981, 0.4215, 0.6544], ["O", 0.2948, 0.2251, 0.9135], ["Al", 0.7788, 0.0573, 0.5854], ["O", 0.7225, 0.7359, 0.9141]]}, "definitions": "The barrier for holes is the channel's valence edge less the insulator's, and that for electrons is the insulator's conduction edge less the channel's. By our own rule, the glass's valence edge passes over one filled level for every 20 anions, which in oxides usually puts it 0.2 to 0.7 eV under the highest, and with nitrogen can put it further. Its conduction edge passes over up to as many empty levels that are spread over fewer than ten atoms.", "run_times": ["r²SCAN and HSE06 on the channel's crystal in our DFT code (8 atoms): 44 s on 16 vCPUs (Intel Xeon).", "melt, quench and vibrations of the glass with PET-MAD, 6 runs (110 atoms): 818 to 1,363 s each on 4 vCPUs (Intel Xeon).", "r²SCAN relaxation of the glass in our DFT code, 6 runs (110 atoms): 114 to 442 s each on 16 vCPUs (AMD EPYC, Intel Xeon).", "levels of the glass in our DFT code, once with HSE06 and twice with dielectric-dependent PBE0, 6 runs (110 atoms): 258 to 387 s each on 16 vCPUs (AMD EPYC, Intel Xeon).", "melt and quench of the insulator on the channel with PET-MAD, 10 runs (236 atoms): 749 to 1,516 s each on 16 vCPUs (AMD EPYC, Intel Xeon).", "r²SCAN relaxation of the stack in our DFT code, 10 runs (236 atoms): 211 to 772 s each on 16 vCPUs (AMD EPYC, Intel Xeon)."]}